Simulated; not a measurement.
{"film": "amorphous In–Ga–Zn oxide (In:Ga:Zn = 1:1:4)", "defect": "one H in an oxygen vacancy", "method": "Plane-wave PAW DFT in VASP 6.6.1, with the potentials In_d, Ga_d_GW, Zn, O and H, at 450 eV, in a periodic amorphous cell of about 72 metal atoms, made self-consistent at the one k-point (¼, ¼, ¼). Each run begins with a rough one in PBEsol, which in a charged cell gives a BRMIX warning, as it starts from neutral atoms. Every run is a single point at a structure that r²SCAN relaxed in our DFT code, in a cell that a learned potential had quenched. A defect's structure is a minimum from a search about one site. It needn't be the lowest there, nor its charge the stable one. The cell has one defect for about 100 O, and a uniform background cancels any charge. Its O are matched to the perfect film's by the least movement, which also names any vacant site, and a distance from the defect is from the nearest of that site and its H. r²SCAN and LAK are meta-GGAs, and HSE06 is a screened hybrid. A quadrupole coupling, as NMR sees it, is C_Q = eQV_zz/h, where V_zz is the largest principal value in size of the electric field gradient at the nucleus, with the atoms at rest and no spin. η is that tensor's asymmetry, from 0 to 1, and near 1 the sign of C_Q means little. Q is 2.85783 for ²H, −25.58 for ¹⁷O, 772 for ¹¹⁵In, 107 for ⁷¹Ga and 122 for ⁶⁷Zn, in mb (Pyykkö, Mol. Phys. 116, 1328, 2018), the last good to 8%. The cores are frozen, so their polarisation is left out. The atoms described are any H, any hydroxyl's O, the nearest metal to any H on metal and, where electrons are trapped, the nearby metal or pair of metals whose spheres gain most s electrons in r²SCAN. Beside an H, those must also match the metals that hold the electrons in our DFT code. If that leaves no O or no metal, the most changed one is added, which is that within 4 Å whose 1s level the defect moves most, up or down. In, Ga and Zn count as bonded to O within 2.65, 2.35 and 2.5 Å, and to H within 2.45, 2.2 and 2.25, and H to O within 1.3.", "film's_making": "The film is modelled by 6 cubic, periodic and stoichiometric cells of 156 atoms, with no surface and no hydrogen of their own. A learned potential cooled each from a melt, at 10 K/ps from 1,900 to 700 K, at no pressure. 2 more of this film's cells were dropped for beginning to crystallise. r²SCAN relaxed the cells to zero pressure, though a cube keeps a shear stress of about 1 GPa, and aged them: it put a vacancy (neutral, and +2) or a proton at each O, or a hydride beside each metal atom, relaxed, undid that and relaxed again, and kept any form that was over 0.04 eV lower with no O–O or metal–metal bond. A wider search can still find lower ones. A sputtered or ALD film isn't made so, and its structure may differ.", "known_errors": "Against PySCF's r²SCAN with all electrons in 11 small molecules, the gradients at In, Ga and Zn were on average 10 to 12% too small with the usual potentials, and 2 to 4% with semicore ones, which free the next s and p shells. With either they were about 4% too small at O, and 3% too large at H. In four cells of amorphous InGaZnO₄, semicore potentials raised In's by 10%, Ga's by 9% and Zn's by 4%. No value here is corrected for that. In five defects' cells with the usual potentials, a cutoff of 600 eV or four k-points moved an element's in r²SCAN by under 1% on average. No larger cell was tried, and no second code has repeated a film.", "lab_check": "Against seven measured couplings of Zn, Ga and O in crystalline oxides and hydroxides, r²SCAN's median miss was 20%, which misses our bar of 15%, LAK's 20% and HSE06's 18%. r²SCAN's were 20 to 26% too small at three Ga, 43% at the one Zn, and up to 17% too large at three O. With semicore potentials, which we tried afterwards, its median miss was 18%. We found none at In or H, or in a film.", "series": "Quadrupole couplings: single H atoms in oxygen vacancies in amorphous In–Ga–Zn oxide (In:Ga:Zn = 1:1:4)", "cell": {"name": "cell 1, site 83", "atoms_with_no_defect": "In12 Ga12 Zn48 O84", "side_Å": 12.49, "film's_density_g/cm³": 5.7}, "charge": "−1", "hydrogen_is": "H on metal", "metals_about_the_vacant_site_in_the_perfect_film": "Ga2Zn", "atoms_within_4_Å_of_the_defect_or_described_below,_by_their_numbers_in_this_cell,_xyz_in_Å": "the vacant site: -0.18 0.25 0.30; H 155: 0.00 0.00 0.00; Ga 17: 1.11 0.95 -0.77; Zn 40: -1.21 -1.18 -0.34; O 110: -0.39 2.45 1.34; O 129: -2.79 0.10 -0.54; Ga 21: -0.70 1.34 2.77; O 131: 0.32 -2.42 1.36; O 127: 0.16 2.15 -1.79; O 78: 2.32 -0.19 -1.57; O 88: -0.59 -2.10 -1.93; O 93: 0.79 0.21 3.10; O 83: 2.17 2.07 0.24; O 124: -2.37 0.44 2.34; Ga 18: 1.42 -1.40 2.43; O 153: 2.81 -0.66 1.42; Zn 26: 1.31 -1.64 -2.44; Ga 23: -3.05 1.92 -0.33; O 98: -2.62 -2.42 0.42; Zn 53: -0.91 1.38 -3.26; Zn 32: 3.03 1.20 1.81; O 114: 0.36 -0.07 -3.66; Zn 71: 1.32 3.51 1.21; Zn 65: -3.56 -0.93 1.38; In 5: 3.43 -1.57 -0.37; Zn 63: 1.20 -3.76 0.21; O 143: 2.18 -3.06 -1.28; Zn 42: -1.25 2.28 4.95", "about_this_form": ["A wider search in r²SCAN has since found a lower form at this site and charge.", "In r²SCAN this form's highest filled level lies over the conduction edge or within 0.3 eV of it, so in a larger cell the band may take its electrons.", "Its H is bonded as at charge +1, and metals nearby trap the two further electrons. Except in Ga-rich films with no In, such forms nearly always lie over their site's form at +1 in HSE06, even with the Fermi level at the conduction edge."], "nuclei": [{"nucleus": "²H of atom 155", "is": "an H on metal", "neighbours_(and_how_many_O_each_metal_has)": "Ga at 1.65 Å (3 O), Zn at 1.72 Å (3 O); nearest O at 2.79 and 2.80 Å", "C_Q_MHz": {"r²SCAN": 0.083, "LAK": 0.085, "HSE06": 0.086}, "η": {"r²SCAN": 0.18, "LAK": 0.18, "HSE06": 0.18}}, {"nucleus": "¹⁷O of atom 110", "is": "the most changed O within 4 Å", "neighbours_(and_how_many_O_each_metal_has)": "Ga at 1.83 Å (3 O), Zn at 1.90 Å (4 O), Zn at 2.02 Å (5 O)", "from_the_defect_Å": 2.44, "in_the_perfect_film": "Ga at 1.81 Å (4 O), Zn at 1.86 Å (4 O), Zn at 2.03 Å (5 O)", "moved_from_there_Å": 0.87, "in_the_perfect_film_in_r²SCAN": {"C_Q_MHz": 3.85, "η": 0.82}, "C_Q_MHz": {"r²SCAN": 2.73, "LAK": 2.56, "HSE06": 2.86}, "η": {"r²SCAN": 0.91, "LAK": 0.96, "HSE06": 0.94}}, {"nucleus": "⁷¹Ga of atom 17", "is": "the nearest metal to an H on metal", "neighbours": "O at 1.84, 1.84 and 1.84 Å; H at 1.65 Å; nearest metal Zn at 3.09 Å", "from_the_defect_Å": 1.65, "in_the_perfect_film": "O at 1.82, 1.85, 1.85 and 1.86 Å; nearest metal Zn at 3.11 Å", "moved_from_there_Å": 0.07, "in_the_perfect_film_in_r²SCAN": {"C_Q_MHz": -12.0, "η": 0.33}, "C_Q_MHz": {"r²SCAN": 13.1, "LAK": 13.1, "HSE06": 13.8}, "η": {"r²SCAN": 0.86, "LAK": 0.84, "HSE06": 0.85}}, {"nucleus": "⁶⁷Zn of atom 42", "is": "a metal with a share of the trapped electrons", "neighbours": "O at 2.04, 2.11, 2.29 and 2.44 Å; nearest metal Ga at 2.44 Å", "from_the_defect_Å": 5.19, "in_the_perfect_film": "O at 2.03, 2.04, 2.05, 2.24 and 2.31 Å; nearest metal In at 3.03 Å", "moved_from_there_Å": 0.6, "s_electrons_gained_in_r²SCAN": 0.12, "in_the_perfect_film_in_r²SCAN": {"C_Q_MHz": 27.1, "η": 0.48}, "C_Q_MHz": {"r²SCAN": -16.4, "LAK": -17.4, "HSE06": -18.0}, "η": {"r²SCAN": 0.92, "LAK": 0.85, "HSE06": 0.79}}, {"nucleus": "⁷¹Ga of atom 21", "is": "a metal with a share of the trapped electrons", "neighbours": "O at 1.83, 1.90 and 1.95 Å; nearest metal Zn at 2.44 Å", "from_the_defect_Å": 2.75, "in_the_perfect_film": "O at 1.81, 1.85, 1.86 and 1.88 Å; nearest metal Zn at 3.10 Å", "moved_from_there_Å": 0.9, "s_electrons_gained_in_r²SCAN": 0.11, "in_the_perfect_film_in_r²SCAN": {"C_Q_MHz": -8.0, "η": 0.82}, "C_Q_MHz": {"r²SCAN": -18.1, "LAK": -18.7, "HSE06": -19.7}, "η": {"r²SCAN": 0.55, "LAK": 0.54, "HSE06": 0.53}}], "other_atoms_within_4_Å": {"columns": "the atom (and its neighbours), its distance from the defect in Å, C_Q in MHz in the perfect film in r²SCAN, the same here in r²SCAN, LAK and HSE06, and η here in r²SCAN", "rows": ["Zn 40 (3 O and 1 H, was 4 O) 1.72 27.0 19.9 20.5 20.5 0.28", "O 129 (Ga2Zn2) 2.75 3.55 3.75 3.59 3.91 0.35", "O 131 (GaZn2) 2.79 4.71 -3.99 -3.75 -4.19 0.82", "O 127 (InGaZn) 2.80 5.38 5.32 4.99 5.58 0.41", "O 78 (InGaZn) 2.81 -3.45 -3.04 -2.85 -3.20 0.54", "O 88 (Zn4) 2.91 -2.15 -2.23 -2.15 -2.29 0.39", "O 93 (Ga2Zn) 2.97 4.35 4.88 4.63 4.99 0.63", "O 83 (GaZn3) 2.97 -2.42 -2.61 -2.50 -2.76 0.21", "O 124 (GaZn3) 3.00 -2.45 -2.46 -2.30 -2.44 0.66", "Ga 18 (4 O) 3.14 -9.2 -9.2 -9.3 -9.8 0.78", "O 153 (InGaZn) 3.21 5.41 5.31 4.99 5.49 0.05", "Zn 26 (5 O) 3.22 6.0 7.6 7.7 7.6 0.34", "Ga 23 (4 O) 3.38 32.8 31.0 30.9 32.0 0.30", "O 98 (Zn4) 3.59 -2.54 2.60 -2.54 2.62 0.98", "Zn 53 (4 O) 3.66 18.8 22.6 23.1 22.9 0.46", "Zn 32 (4 O) 3.67 -17.9 -17.9 -18.2 -18.6 0.53", "O 114 (InZn3) 3.68 3.32 3.32 3.12 3.46 0.74", "Zn 71 (5 O) 3.71 -30.4 -28.3 -28.6 -29.1 0.90", "Zn 65 (5 O) 3.73 13.5 14.2 14.6 14.5 0.27", "In 5 (5 O) 3.79 209 213 210 224 0.12", "Zn 63 (4 O) 3.95 -13.9 -12.6 -12.8 -13.0 0.92", "O 143 (InZn3) 3.97 2.79 2.82 2.68 2.93 0.60"]}, "run_times": ["r²SCAN ground state, with core levels and field gradients, in VASP, 2 runs (156 atoms): 672 to 739 s each on 16 vCPUs (AMD EPYC).", "LAK ground state, with core levels and field gradients, in VASP (156 atoms): 966 s on 16 vCPUs (AMD EPYC).", "HSE06 ground state, with core levels and field gradients, in VASP (156 atoms): 3,156 s on 16 vCPUs (AMD EPYC)."]}